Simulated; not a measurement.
{"material": "amorphous Si₅₇C₃₇H₆ at 2.329 g/cm³", "family": "covalent amorphous films", "design": {"base": "Si", "second": "H", "second_percent": 6, "third": "C", "third_percent": 37, "fourth": null, "fourth_percent": 0, "packing": 94}, "nominal_atomic_percent": {"C": 37.0, "H": 6.0, "Si": 57.0}, "method": "One cell of this glass, which learned potentials quenched from the melt and DFT then relaxed. One cell's values scatter about the glass's. Springs hindered gas molecules from forming while it was hot, and where there is Si they also hinder any O from bonding to C or H. The density is an input. So fast a quench leaves far more dangling bonds than a real film has, and the composition may really crystallise or unmix. VASP then calculated the cells in r²SCAN+rVV10 at one k-point, without spin. A cell counts as relaxed if no force is over 0.15 eV/Å. A learned potential proposes how the ions follow a strain or a field, and directions in which it slides are pinned. That can leave one cell's modulus a fifth too high. The moduli are Voigt's averages, an upper bound. Neighbours are counted within 0.4 Å of the sum of their covalent radii but not across four-membered rings, and their means are over the atoms other than hydrogen. The mean bond length averages each kind of bond's median, and leaves out bonds to hydrogen. The formation energy is from the elements' crystals and molecules, whose runs had their own cutoff and k-meshes, with no correction. The electrons' responses are plain r²SCAN's. The spectrum is of independent electrons on a finer mesh, with the empty bands raised by HSE06's shift. The index is at 633 nm, from ε∞ in a finite field, with that spectrum's dispersion. A defect's absorption can pull a cell's index below √ε∞.", "check_against_measurements": {"summary": "Against measurements on deposited films, at their measured densities, this method's mean error, and its root-mean-square error in a change, were: Young's modulus 15% high and 31% (9 cases, and 4 with no value); index 31% high and 76% (10 cases, and 7 with no value); dielectric constant κ 4% low and 23% (13 cases, and 1 with no value). Over amorphous materials of all sorts, they were 1% high and 2% for 50 bond lengths, and 1% high and 13% for 53 coordination numbers. The index did no better than predicting no change. No formation energy or thermal conductivity was compared.", "properties": {"Young's modulus": {"bar": "missed, with an error in a change of 31%, against a bar of 22% and 143% for predicting no change", "least_change_taken_as_resolved": "37%"}, "dielectric constant κ": {"bar": "missed, with an error in a change of 23%, against a bar of 15% and 40% for predicting no change", "least_change_taken_as_resolved": "27%"}, "mean bond length": {"bar": "missed, with an error in a change of 2.7% among films, against a bar of 2% and 22% for predicting no change", "least_change_taken_as_resolved": "4%"}, "mean coordination number": {"bar": "missed, with an error in a change of 13% (15% among films), against a bar of 10% and 69% for predicting no change", "least_change_taken_as_resolved": "17%"}}, "failed": {"refractive index": "an error in a change of 76%, against a bar of 3.5% and 18% for predicting no change"}}, "atoms_in_the_cell": {"C": 38, "H": 6, "Si": 58}, "density_g_per_cm3": 2.329, "youngs_modulus_gpa": 150.506, "mean_coordination": 3.875, "mean_bond_length_angstrom": 1.993, "formation_energy_ev_per_atom": 0.253, "pressure_gpa": -1.873, "bulk_modulus_gpa": 79.998, "shear_modulus_gpa": 63.428, "failures": [], "structure_from_the_learned_potential": {"cubic_cell_side_angstrom": 11.425, "positions_angstrom": {"C": [[2.175, 0.112, 8.941], [4.551, 0.184, 1.88], [7.009, 10.167, 0.982], [9.751, 11.212, 1.166], [2.514, 0.869, 3.553], [6.363, 2.073, 1.339], [11.225, 10.19, 10.092], [9.197, 8.936, 3.075], [1.075, 8.985, 7.804], [2.417, 8.981, 10.643], [7.151, 7.182, 1.362], [9.427, 8.533, 8.193], [1.998, 0.168, 0.566], [0.194, 2.258, 1.956], [11.001, 4.556, 11.095], [2.119, 11.334, 6.2], [11.113, 11.111, 3.967], [8.739, 6.021, 10.376], [10.114, 6.537, 1.799], [3.778, 7.125, 8.653], [4.628, 10.317, 4.684], [8.977, 2.466, 11.392], [0.066, 7.114, 9.756], [11.157, 1.491, 10.297], [7.226, 11.254, 3.469], [8.341, 4.592, 1.849], [0.026, 6.525, 6.598], [7.964, 6.347, 4.141], [9.151, 1.998, 3.066], [4.696, 9.914, 8.407], [11.394, 1.972, 5.211], [6.575, 8.225, 10.045], [0.276, 9.045, 1.485], [10.639, 0.062, 7.484], [9.159, 8.663, 11.306], [8.339, 11.127, 9.794], [2.887, 9.1, 2.474], [10.634, 4.654, 4.131]], "H": [[5.987, 5.609, 10.774], [10.621, 9.019, 5.787], [5.253, 3.243, 10.42], [7.328, 2.072, 5.218], [1.298, 6.752, 2.702], [4.14, 6.578, 2.414]], "Si": [[1.782, 6.697, 5.845], [2.802, 5.596, 7.741], [10.485, 0.793, 2.482], [1.167, 0.601, 4.736], [10.657, 1.785, 8.472], [8.183, 1.152, 4.403], [10.748, 2.947, 3.664], [3.471, 10.324, 9.717], [0.338, 5.866, 8.342], [6.247, 9.652, 3.958], [3.77, 2.06, 4.483], [1.916, 9.703, 0.965], [9.434, 5.481, 3.148], [4.003, 7.82, 1.572], [10.564, 5.041, 5.871], [10.188, 0.524, 5.575], [1.921, 1.518, 1.885], [7.612, 9.597, 10.742], [5.233, 0.456, 5.479], [5.624, 1.923, 11.007], [0.874, 8.769, 9.619], [0.385, 7.16, 1.586], [2.727, 3.271, 6.696], [9.5, 5.342, 0.546], [0.888, 6.04, 11.052], [11.109, 9.36, 3.294], [10.893, 2.802, 0.184], [9.86, 4.77, 9.491], [1.042, 10.815, 7.598], [3.044, 1.044, 7.543], [3.109, 9.784, 5.665], [8.07, 8.215, 4.469], [3.606, 10.729, 3.14], [7.012, 5.753, 2.554], [8.097, 2.8, 1.582], [3.142, 7.241, 10.637], [8.392, 6.109, 5.933], [7.856, 8.091, 7.112], [9.771, 10.366, 8.767], [6.109, 8.703, 1.713], [2.768, 8.238, 7.375], [3.888, 0.318, 0.141], [0.288, 3.098, 6.689], [10.935, 8.251, 7.021], [10.517, 9.765, 0.303], [4.538, 2.127, 2.174], [6.331, 0.267, 1.85], [8.672, 2.75, 9.421], [7.013, 1.012, 9.264], [7.02, 6.674, 10.903], [9.65, 7.56, 9.883], [9.448, 0.747, 11.016], [1.857, 8.502, 4.063], [8.414, 10.408, 2.225], [5.474, 8.274, 8.658], [5.305, 0.114, 7.798], [1.016, 0.248, 10.369], [8.895, 7.839, 1.535]]}}, "structure_relaxed_by_dft": {"cubic_cell_side_angstrom": 11.425, "positions_angstrom": {"C": [[2.174, 0.13, 8.958], [4.545, 0.14, 1.861], [7.017, 10.168, 0.973], [9.76, 11.204, 1.178], [2.523, 0.846, 3.545], [6.351, 2.07, 1.35], [11.222, 10.196, 10.094], [9.202, 8.92, 3.083], [1.047, 9.01, 7.779], [2.415, 8.972, 10.631], [7.141, 7.192, 1.345], [9.41, 8.532, 8.204], [1.993, 0.158, 0.566], [0.198, 2.267, 1.961], [11.031, 4.561, 11.078], [2.156, 11.358, 6.206], [11.114, 11.111, 3.981], [8.755, 6.028, 10.367], [10.134, 6.531, 1.791], [3.753, 7.114, 8.626], [4.634, 10.288, 4.697], [8.988, 2.469, 11.406], [0.08, 7.122, 9.748], [11.154, 1.494, 10.3], [7.244, 11.242, 3.456], [8.346, 4.591, 1.84], [0.011, 6.564, 6.573], [7.933, 6.336, 4.162], [9.144, 2.012, 3.078], [4.719, 9.949, 8.422], [11.39, 1.972, 5.219], [6.581, 8.23, 10.042], [0.277, 9.038, 1.487], [10.641, 0.069, 7.482], [9.167, 8.661, 11.309], [8.34, 11.135, 9.8], [2.879, 9.065, 2.475], [10.655, 4.649, 4.145]], "H": [[6.005, 5.6, 10.76], [10.555, 9.074, 5.792], [5.207, 3.239, 10.431], [7.254, 2.007, 5.22], [1.294, 6.763, 2.721], [4.229, 6.614, 2.427]], "Si": [[1.783, 6.609, 5.775], [2.792, 5.567, 7.692], [10.491, 0.803, 2.491], [1.181, 0.61, 4.742], [10.646, 1.788, 8.479], [8.182, 1.134, 4.412], [10.749, 2.942, 3.666], [3.464, 10.321, 9.709], [0.318, 5.887, 8.311], [6.264, 9.652, 3.979], [3.748, 2.106, 4.467], [1.909, 9.698, 0.957], [9.489, 5.466, 3.144], [4.008, 7.815, 1.539], [10.567, 5.051, 5.887], [10.198, 0.505, 5.581], [1.924, 1.518, 1.877], [7.634, 9.605, 10.744], [5.079, 0.448, 5.542], [5.624, 1.923, 11.002], [0.867, 8.78, 9.6], [0.41, 7.157, 1.575], [2.701, 3.245, 6.759], [9.53, 5.347, 0.519], [0.923, 6.036, 11.034], [11.098, 9.362, 3.298], [10.9, 2.806, 0.19], [9.882, 4.777, 9.467], [1.055, 10.834, 7.6], [3.064, 1.051, 7.58], [3.09, 9.762, 5.682], [8.086, 8.229, 4.498], [3.603, 10.698, 3.141], [7.176, 5.832, 2.533], [8.1, 2.779, 1.599], [3.147, 7.231, 10.606], [8.391, 6.125, 5.978], [7.793, 8.108, 7.165], [9.777, 10.37, 8.769], [6.105, 8.72, 1.717], [2.689, 8.182, 7.315], [3.879, 0.291, 0.121], [0.275, 3.098, 6.7], [10.905, 8.277, 7.006], [10.528, 9.763, 0.308], [4.473, 2.09, 2.135], [6.326, 0.252, 1.851], [8.681, 2.789, 9.448], [7.043, 1.041, 9.268], [7.038, 6.67, 10.873], [9.674, 7.571, 9.887], [9.454, 0.743, 11.029], [1.823, 8.477, 4.063], [8.424, 10.401, 2.226], [5.447, 8.311, 8.672], [5.348, 0.127, 7.821], [1.008, 0.249, 10.373], [8.919, 7.837, 1.536]]}}, "run_times": ["melt and quenches on learned NEPs in LAMMPS, and an anneal on PET-MAD-S 1.6, 6 runs (102 to 103 atoms): 2,154 to 3,937 s each on 4 vCPUs (Intel Xeon).", "r²SCAN+rVV10 relaxation in VASP, 5 runs (102 to 103 atoms): 386 to 682 s each on 16 vCPUs (AMD EPYC, Intel Xeon).", "r²SCAN response to a field in VASP, 2 runs (102 to 103 atoms): 1,143 to 1,739 s each on 16 vCPUs (Intel Xeon).", "r²SCAN+rVV10 force constants in VASP, 2 runs (102 to 103 atoms): 607 to 1,416 s each on 16 vCPUs (AMD EPYC).", "r²SCAN+rVV10 elastic constants in VASP, 5 runs (102 to 103 atoms): 638 to 1,100 s each on 16 vCPUs (AMD EPYC, Intel Xeon).", "HSE06 levels in VASP, 3 runs (102 to 103 atoms): 93 to 717 s each on 16 vCPUs (AMD EPYC).", "r²SCAN optical spectrum in VASP, 3 runs (102 to 103 atoms): 290 to 540 s each on 16 vCPUs (AMD EPYC, Intel Xeon).", "r²SCAN response to a field in VASP, with no result: 100 s on 16 vCPUs (Intel Xeon)."]}